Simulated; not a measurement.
{"formula": "ZnTa2O6", "space_group": "P4_2/mnm", "property": "relaxed structure and ground state", "method": {"name": "r²SCAN+D3", "program": "dft", "in_general": "The crystal is relaxed with density functional theory in a plane-wave PAW code, using r²SCAN+D3, with spin. That is r²SCAN, a meta-GGA functional, with the D3(BJ) correction for dispersion forces. DFT starts from a learned potential's guess (PET-MAD or PET-OMat) where that lies near the starting structure, and from the starting structure too where the guess goes far. A few collinear magnetic orders are tried wherever a moment survives, and the relaxation keeps the starting symmetry unless such an order lowers it. All this is at 0 K, for perfectly ordered crystals, without zero-point energy, spin–orbit coupling or a Hubbard U. D3 adds an attraction between pairs of atoms, whose strength goes by their elements and their numbers of neighbours. It is used with Becke–Johnson damping and without its three-body term. D4 has one, but its pair terms differ too, since they depend on charges and have other fitted numbers. In the binding between layers, chains or molecules, that difference outweighed the triples in about half of 38 crystals that we compared. For some elements the pairs' strength can change abruptly with the number of neighbours, which put steps of up to 75 meV per atom in the energies of their measured crystals as we scaled the cells. Such steps turned up with Cr, Mn, Fe, Co, Ni, Ge, Mo, Tc, Ru, Pd, In, Sn, W, Re, Tl and Pb, though seldom with some of them.", "caveats": ["This is the trirutile form. The usual form is orthorhombic, so a measurement may be of that."]}, "values": {"volume_Å3_per_atom": 11.38, "density_g_per_cm3": 8.48, "formation_energy_eV_per_atom": -2.797, "band_gap_eV": 3.45, "least_direct_gap_eV": 3.45, "magnetic_order": "none"}, "structure": {"cell": {"a": 4.726, "c": 9.174}, "sites": [["Zn", "2a", 0, 0, 0], ["Ta", "4e", 0, 0, 0.3321], ["O", "4f", 0.3104, 0.3104, 0], ["O", "8j", 0.2959, 0.2959, 0.3234]], "relaxed_in": "r²SCAN+D3", "starting_structure": "a calculated one from the Materials Cloud three-dimensional crystals database, as copied in the data set Massive Atomic Diversity", "before_relaxation": {"space_group": "P4_2/mnm", "cell": {"a": 4.741, "c": 9.156}, "sites": [["Zn", "2a", 0, 0, 0], ["Ta", "4e", 0, 0, 0.332], ["O", "4f", 0.3104, 0.3104, 0], ["O", "8j", 0.2954, 0.2954, 0.3232]]}}, "notes_on_the_results": {"notes": ["Relaxed ZnTa₂O₆: space group P4_2/mnm, 18 atoms in the primitive cell, 11.38 Å³ per atom, 8.48 g/cm³", "Neighbours: Zn has 6 O (2 at 2.07 and 4 at 2.12 Å) [ZnO₆ octahedron, angles 80 to 100°]. Ta has 6 O (2 at 1.97, 2 at 1.98 and 2 at 1.99 Å) [TaO₆ octahedron, angles 79 to 97°]. O1 has 2 Ta at 1.99 Å and 1 Zn at 2.07 Å. O2 has 2 Ta at 1.97 and 1.98 Å and 1 Zn at 2.12 Å. The shortest Zn–Ta distance is 3.05 Å and Ta–Ta 3.08 Å.", "Formation energy: −2.797 eV per atom, from hcp Zn (space group P6_3/mmc), bcc Ta (space group Im-3m) and O₂ molecules.", "Magnetism: no moments survive from a start with parallel spins.", "Band gap (r²SCAN+D3): 3.45 eV, direct, at Γ."]}, "run_times": {"this_calculation": ["r²SCAN+D3 single point, 2 runs (18 atoms): 13 s (75 k-points, spin-polarised) and 15 s (192 k-points) on 4 vCPUs (Intel Xeon).", "r²SCAN+D3 relaxation (18 atoms, 75 k-points, 5 steps): 12 s on 4 vCPUs (Intel Xeon).", "r²SCAN+D3 single point with band energies (18 atoms, 75 k-points, bands at 58 k-points): 6 s on 16 vCPUs (AMD EPYC).", "r²SCAN+D3 single point with band energies (18 atoms, 75 k-points, bands at 3 k-points): 8 s on 4 vCPUs (Intel Xeon).", "s-dftd3, D3 dispersion energies at several volumes (18 atoms): 1 s on 4 vCPUs (AMD EPYC).", "Together these used 4.9 vCPU-minutes."]}}